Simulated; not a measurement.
{"formula": "C7H5O2Cl", "space_group": "P2_1", "property": "orbital make-up of the electronic states", "method": {"name": "r²SCAN+rVV10, with Löwdin's projections of the states", "program": "our DFT code", "known_error": "In our tests on 61 crystals, our DFT code and VASP agreed within 0.05 eV on a centre and 1 point on a share nine times in ten, but another choice of orbitals often changes a share by 10 to 60% of itself, and typically moves a centre by 0.1 eV, or by 0.3 for an early metal's d and 0.7 for a metal's p."}, "notes": ["Our DFT code projects the states on free atoms' orbitals, made orthogonal by Löwdin's method, and our own script averages over energy, so counts and shares are approximate.", "A shell's centre is the mean energy of the middle 80% of its filled states, over all its element's atoms, and its marks are the means around their 10% and 90% points. Its count includes its share of the bonds, so a formally empty shell has one too.", "Energies are from the valence-band top, and states are counted down to −12 eV. A shell may have gaps between its marks, so its centre is a mean and needn't be a level. Weight in a distant band can pull a mark far out, and the centre too.", "The shares of the highest filled and the lowest empty state are means over any states that are degenerate with them. Those within 0.3 eV can differ, since a flatter band nearby can outweigh that state.", "The rest of the states lies in shells that aren't named, such as most elements' outer s, or in no orbital, as between the atoms.", "The remaining notes are on the crystal's structure and ground state.", "In a crystal of molecules, the gap in r²SCAN+rVV10 was typically 35 to 45% narrower than by G₀W₀ in our tests."], "caution": "Some of these results are doubtful; see the notes after them.", "values": {"filled_shells": {"C 2p": {"electrons_per_atom": 2.7, "centre_eV": -5.17, "lower_mark_eV": -9.9, "upper_mark_eV": -0.9}, "H 1s": {"electrons_per_atom": 0.6, "centre_eV": -6.33, "lower_mark_eV": -10.4, "upper_mark_eV": -2.5}, "O 2p": {"electrons_per_atom": 4.6, "centre_eV": -4.26, "lower_mark_eV": -8.5, "upper_mark_eV": -0.7}, "Cl 3p": {"electrons_per_atom": 5.1, "centre_eV": -3.19, "lower_mark_eV": -6.5, "upper_mark_eV": -1.5}}, "shares_within_0.3_eV_of_the_valence_band_top_percent": {"C 2p": 63, "O 2p": 22, "Cl 3p": 14, "the rest": 1}, "shares_within_0.3_eV_of_the_conduction_band_bottom_percent": {"C 2p": 74, "O 2p": 22, "the rest": 4}, "shares_of_the_highest_filled_state_percent": {"C 2p": 64, "O 2p": 21, "Cl 3p": 14, "the rest": 1}, "shares_of_the_lowest_empty_state_percent": {"C 2p": 74, "O 2p": 21, "the rest": 4}}, "structure": {"cell": {"a": 3.701, "b": 5.534, "c": 15.068, "beta": 93.23}, "sites": [["C", "2a", 0.0106, 0, 0.2031], ["C", "2a", 0.0527, 0.0647, 0.2926], ["C", "2a", 0.1258, 0.153, 0.1382], ["C", "2a", 0.2173, 0.2881, 0.316], ["C", "2a", 0.2603, 0.3635, 0.4079], ["C", "2a", 0.2874, 0.3734, 0.1615], ["C", "2a", 0.3358, 0.4417, 0.2493], ["H", "2a", 0.0211, 0.4794, 0.5872], ["H", "2a", 0.117, 0.3298, 0.8151], ["H", "2a", 0.0892, 0.1021, 0.0689], ["H", "2a", 0.396, 0.5385, 0.421], ["H", "2a", 0.4631, 0.6116, 0.2687], ["O", "2a", 0.0662, 0.4107, 0.6473], ["O", "2a", 0.1518, 0.243, 0.4699], ["Cl", "2a", 0.4276, 0.5598, 0.077]], "relaxed_in": "r²SCAN+rVV10", "starting_structure": "a measured one from the Crystallography Open Database"}, "ground_state": {"method": "r²SCAN+rVV10", "program": "our DFT code", "energy_above_hull_meV_per_atom": 265, "magnetic_order": "none"}, "notes_on_the_results": {"notes": ["What a shell has below the lowest energy that is counted, as in the 2s bands of N, O and F, is left out, so its count can be short. That limit may run through a band here, so the marks and centres of H 1s may depend on it.", "The remaining notes are on the crystal's structure and ground state.", "Its volume ends 7% smaller than in the measured structure from which it began. The calculation leaves out thermal and zero-point expansion."]}, "run_times": {"this_property": ["Our DFT code, r²SCAN+rVV10 single point with density of states (30 atoms, 105 k-points, 600-point k-mesh for the density of states): 70 s on 16 vCPUs (AMD EPYC)."]}}